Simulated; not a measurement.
{"property": "adsorption energy", "adsorbate": "NF3", "adsorbate_name": "nitrogen trifluoride", "adsorbate_formula": "F3N", "surface": "bare Ta(110)", "series": ["Adsorption of fluorinating gases on bare Ta(110), changing the gas", "Adsorption of the compounds MF3 on bare Ta(110), changing the central atom M", "Adsorption of NF3 on the close-packed faces of bare metals, changing the metal"], "definition": "The energy of the slab with one adsorbate, less those of the relaxed clean slab and the free adsorbate, so that a negative one means binding. It has no zero-point, thermal or spin–orbit term.", "method": "Plane-wave PAW DFT, with a dipole correction and Gaussian smearing of 0.2 eV, extrapolated to none. r²SCAN+rVV10 relaxed the slabs at a cutoff of 570 eV with a shifted 3×3 mesh. rev-vdW-DF2 and vdW-DF2 each relaxed the lowest structure and its references again, with no search of its own (so a looser form may be lower in it) and with the slab scaled to its own lattice, at 510 eV (570 for vdW-DF2). The free adsorbate is in a box, at Γ with 0.01 eV of smearing. The DFT code's cutoffs are the middle of a smooth edge, and its single points have its search for lower electronic states. The slab's runs have no spin.", "slab": "The slab was cut from the bulk crystal, with 4 atomic layers. The lowest 2 are held at the bulk's places. Its cell has 64 Ta, and one adsorbate on one side, which is 0.81 per nm².", "search": "The learned potential PET-MAD with D3 and another learned potential proposed poses from 208 starts and 48 further moves. DFT took a few steps in 12 trials, and went on to relax 6. The search was for the whole molecule, and didn't look for its reactions, whose products may lie much lower. Starts were put in contact, so a barrier may lie between the gas and a structure here.", "known_errors": "Against 16 measured energies of NH₃ and small organic molecules on Cu, Ag, Au and Pt, r²SCAN+rVV10 failed our check. It missed them by 0.22 eV on average (31% of their mean), always binding too strongly, and changes between like cases by 0.22 eV (42%). The other methods' errors in the energies were 11% in rev-vdW-DF2, 34% in vdW-DF2 and 55% in RPBE (4 cases). None of those adsorbates had F. Against the RPA on its own structures, on Cu, Ru, Mo and TiN, r²SCAN+rVV10 bound molecules more strongly by 0.42 eV on average (44%, in 38 cases), and atoms and radicals by 0.45 eV (12%, in 17). rev-vdW-DF2 did so by 21% and 13%. In 70 random cases, two searches that were at least as thorough as this one differed by over 0.05 eV in five (by up to 1.2 eV, or about 50%), and in a sixth only one of them found a minimum with the molecule whole. So a lower structure is missed in a few per cent or more. In 25 cases, 1.3 to 2 times the area moved the energy by 0.02 eV on average (1%), and 0.19 at most. On ten metallic faces two more held layers moved CO's and O's energies by 0.06 eV on average (2%), and by 0.13 at most.", "adsorption_energy_eV": {"r²SCAN+rVV10": -0.35, "rev-vdW-DF2": null, "vdW-DF2": null}, "why_null": {"rev-vdW-DF2": "It didn't keep this form in that functional. It is split into N (bonded to the surface's Ta) and 3 × F (bonded to the surface's Ta). Within the adsorbate 3 F–N bonds opened.", "vdW-DF2": "It didn't keep this form in that functional. It is split into N (bonded to the surface's Ta) and 3 × F (bonded to the surface's Ta). Within the adsorbate 3 F–N bonds opened."}, "lower_product_from_another_start": {"about": "So in r²SCAN+rVV10 the whole adsorbate is at best metastable. The barrier to this wasn't calculated and may be high, and other products may lie lower.", "binding": "It is split into N (bonded to the surface's Ta) and 3 × F (bonded to the surface's Ta). Within the adsorbate 3 F–N bonds opened.", "energy_from_the_same_zero_eV": {"r²SCAN+rVV10": -16.35, "rev-vdW-DF2": -14.95, "vdW-DF2": -15.23}}, "in_r²SCAN+rVV10": {"geometry": {"about": "A bond here is a distance within 0.4 Å of the sum of two covalent radii, or 0.3 Å with H.", "binding": "Its N is bonded to 1 Ta of the surface.", "bonds_to_the_surface": {"adsorbate N (which had bonds to 3 F) to surface Ta": {"ang": [2.39], "bond_index_ICOBI": [0.29]}}, "height_of_its_lowest_N_over_the_outermost_Ta_ang": 2.48, "its_most_changed_bonds_free_and_adsorbed_ang": {"F–N": [[1.381, 1.399], [1.381, 1.398], [1.381, 1.379]]}, "angles_free_and_adsorbed_deg": {"at its bonded N": [[101.6, 101.6, 101.6], [100.4, 101.4, 101.4]]}, "largest_move_in_the_slab_but_for_H_ang": {"Ta": 0.13}, "shortest_distance_to_its_periodic_images_ang": 9.28}, "parts_of_the_energy_eV": {"straining_the_slab": 0.07, "straining_the_adsorbate": 0.01, "joining_the_two_in_those_shapes": -0.43}, "rVV10's_term_within_the_whole_eV": -0.22, "bader_charges_e": {"net_on_the_adsorbate's_atoms": -0.2, "at_its_closest_bonds_before_and_after": {"adsorbate N (which had bonds to 3 F)": [0.88, 0.68], "surface Ta": [-0.13, 0.08]}}, "dipole_of_the_free_adsorbate_debye": 0.22, "work_function_clean_and_covered_eV": [4.98, 4.73], "d_band_centre_of_the_clean_site_from_the_fermi_level_eV": {"Ta": 1.24}, "vibrations": {"about": "Harmonic and unscaled. The slab is fixed. Modes against the surface are rough, and those under 100 cm⁻¹ aren't listed.", "free_per_cm": [1048, 856, 853, 647, 484, 484], "adsorbed_per_cm": [813, 686, 655, 629, 473, 462, 174, 158], "change_of_zero_point_energy_on_adsorption_eV": -0.01}, "structure": {"about": "In Å, from the slab's nearest atom, with z along the outward normal.", "cell_ang": [[11.41, 0.0, 0.0], [-3.803, 10.757, 0.0], [0.0, 0.0, 24.0]], "adsorbate": ["N -0.30 0.22 2.36", "F -1.49 -0.26 2.92", "F 0.64 -0.43 3.13", "F -0.27 1.50 2.91"], "nearest_atoms_of_the_slab": ["Ta 0.00 0.00 0.00", "Ta -0.99 2.73 -0.13", "Ta -2.90 0.02 -0.13", "Ta 1.89 2.70 -0.14", "Ta -1.91 -2.68 -0.14", "Ta 2.84 0.02 -0.13", "Ta 0.93 -2.68 -0.13", "Ta -3.84 2.71 -0.12", "Ta 0.93 1.35 -2.35", "Ta -0.96 -1.33 -2.35"]}}, "orbital_levels_from_the_vacuum_eV": {"about": "An empty level within 1.2 eV of the vacuum is left out.", "r²SCAN+rVV10": {"free_adsorbate": {"highest_filled": -9.03}}}, "runs_below": "They are those on the slab with its adsorbate, and any that ran out of memory. The references' had like inputs, and are left out with their warnings. The first steps were stopped after six on purpose, which the DFT code can call a failure.", "run_times": ["relaxations with a learned potential, and not DFT (68 atoms): 23 s on one shared H100.", "search for poses with the learned potential PET-MAD-S 1.6.0 and D3 (68 atoms): 516 s on 16 vCPUs (Intel Xeon).", "run in the DFT code that needed more memory, 17 runs: 176 to 866 s each on 8 vCPUs (AMD EPYC, Intel Xeon).", "r²SCAN+rVV10 first steps from several poses in the DFT code, 4 runs (68 atoms): 882 to 2,990 s each on 16 vCPUs (AMD EPYC, Intel Xeon).", "r²SCAN+rVV10 relaxation, 4 runs (68 atoms): 457 to 1,442 s each on 16 vCPUs (AMD EPYC, Intel Xeon).", "r²SCAN+rVV10 forces at displaced structures, for vibrations, in the DFT code (68 atoms): 4,816 s on 16 vCPUs (Intel Xeon).", "r²SCAN+rVV10 single point (68 atoms): 705 s on 16 vCPUs (Intel Xeon).", "r²SCAN+rVV10 single point, 2 runs (68 atoms): 531 to 663 s each on 8 vCPUs (AMD EPYC).", "rev-vdW-DF2 relaxation, 2 runs (68 atoms): 597 to 2,805 s each on 8 vCPUs (AMD EPYC, Intel Xeon).", "rev-vdW-DF2 single point, 2 runs (68 atoms): 150 to 337 s each on 8 vCPUs (Intel Xeon).", "vdW-DF2 relaxation, 2 runs (68 atoms): 693 to 2,014 s each on 16 vCPUs (Intel Xeon).", "vdW-DF2 single point, 2 runs (68 atoms): 255 to 284 s each on 8 vCPUs (AMD EPYC)."]}